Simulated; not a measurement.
{"formula": "La2Mg4RhPd", "space_group": "Amm2", "property": "plasma frequency and Fermi velocity", "method": {"name": "r²SCAN", "program": "The DFT code and BoltzTraP2 26.3.1", "known_error": "In our tests on 28 metals, its plasma frequencies missed the measured ones by 13% in the median and were mostly too high, most of all in the magnets Fe and FeSn, at 1.7 and 2.6 times the measured."}, "notes": ["BoltzTraP2 interpolated the bands from 460 irreducible k-points. The sums over the Fermi surface are at 300 K, without spin–orbit coupling. The plasma frequency is Drude's, unscreened. All electrons are taken to have one mean free path λ, which isn't calculated. Correlations that make electrons heavier are left out."], "structure": {"cell": {"a": 8.238, "b": 4.384, "c": 10.369}, "sites": [["La", "2a", 0, 0, 0], ["La", "2b", 0.5, 0, 0.112], ["Mg", "4c", 0.1926, 0, 0.7102], ["Mg", "4c", 0.3007, 0, 0.3956], ["Rh", "2a", 0, 0, 0.2582], ["Pd", "2b", 0.5, 0, 0.8318]], "relaxed_in": "r²SCAN", "starting_structure": "a calculated one from the Open Quantum Materials Database"}, "values": {"plasma_frequency_eV": 3.3, "rms_fermi_velocity_1e5_m_per_s": 4.08, "resistivity_times_mean_free_path_1e-16_ohm_m2": 19.5, "lowest_plasma_frequency_eV": 2.46, "highest_plasma_frequency_eV": 3.98, "resistivity_times_mean_free_path_along_best_axis_1e-16_ohm_m2": 13.4, "resistivity_times_mean_free_path_along_worst_axis_1e-16_ohm_m2": 33.2}, "ground_state": {"method": "r²SCAN", "program": "dft", "energy_above_hull_meV_per_atom": 0, "magnetic_order": "none"}, "notes_on_the_results": {"notes": ["The plasma frequency is 3.98 eV along b, 3.29 along a and 2.46 along c, with a root mean square of 3.30. On their own k-mesh, these sums have 0.59 states per eV and atom at the Fermi level.", "The resistivity times λ is 13.4 × 10⁻¹⁶ Ω m² along b, 20.4 along a and 33.2 along c, with a harmonic mean of 19.5."]}, "run_times": {"this_property": ["r²SCAN single point with band energies (8 atoms, 240 k-points, bands at 88 k-points): 29 s on 4 vCPUs (AMD EPYC).", "r²SCAN single point with band energies, 4 runs (8 atoms, 240 k-points): from 17 s (bands at 200 k-points) to 25 s (bands at 320 k-points) on 16 vCPUs (AMD EPYC), summing to 87 s.", "BoltzTraP2, band interpolation and Boltzmann transport, 3 runs (8 atoms, 5 bands): from 3 s (88 irreducible k-points) to 5 s (460 irreducible k-points) on 4 vCPUs (AMD EPYC), summing to 12 s.", "Together these used 26 vCPU-minutes."]}}